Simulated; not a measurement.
{"formula": "C12H10ClF3O3", "space_group": "P-1", "property": "electric field gradients and quadrupole couplings", "method": {"name": "r²SCAN+rVV10", "program": "dft", "known_error": "In our tests on 74 crystals, 83 quadrupole couplings of various elements lay typically 10% from the measured ones, and within 25% four times in five, though small ones can be far off."}, "notes": ["The gradients are for atoms at rest. Vzz is the tensor's principal value of largest size. A coupling is the size of eQVzz/h, for the isotope's tabulated quadrupole moment Q (Stone, IAEA, INDC(NDS)-0833, 2021). A site's number counts its element's sites in the structure's order.", "Our tests had no ²H. Where water or a CH₃, NH₃ or NH₄ group turns, a measured coupling is an average, and can be far smaller.", "The remaining notes are on the crystal's structure and ground state.", "In a crystal of molecules, the gap in r²SCAN+rVV10 was typically 35 to 45% narrower than by G₀W₀ in our tests."], "caution": "Some of these results are doubtful; see the notes after them.", "structure": {"cell": {"a": 8.101, "b": 8.63, "c": 9.579, "alpha": 76.29, "beta": 67.58, "gamma": 81.46}, "sites": [["C", "2i", 0.1034, 0.189, 0.0782], ["C", "2i", 0.146, 0.3354, 0.2546], ["C", "2i", 0.1512, 0.1971, 0.2127], ["C", "2i", 0.1627, 0.2531, 0.5198], ["C", "2i", 0.1848, 0.3646, 0.3819], ["C", "2i", 0.1958, 0.2931, 0.6375], ["C", "2i", 0.2382, 0.5156, 0.3695], ["C", "2i", 0.2527, 0.4426, 0.6232], ["C", "2i", 0.2733, 0.5561, 0.4881], ["C", "2i", 0.3527, 0.7513, 0.5842], ["C", "2i", 0.394, 0.7713, 0.9879], ["C", "2i", 0.4094, 0.6453, 0.1198], ["H", "2i", 0.11, 0.4406, 0.1813], ["H", "2i", 0.1139, 0.138, 0.5358], ["H", "2i", 0.177, 0.2064, 0.7435], ["H", "2i", 0.2308, 0.7424, 0.6866], ["H", "2i", 0.2823, 0.4686, 0.716], ["H", "2i", 0.2554, 0.8111, 1.0045], ["H", "2i", 0.4665, 0.8728, -0.0226], ["H", "2i", 0.3877, 0.8751, 0.5422], ["H", "2i", 0.4613, 0.6768, 0.6123], ["H", "2i", 0.4577, 0.7236, 0.8827], ["O", "2i", 0.2482, 0.6315, 0.2393], ["O", "2i", 0.324, 0.7057, 0.4616], ["O", "2i", 0.4578, 0.4357, 0.8747], ["Cl", "2i", 0.2192, 0.0109, 0.2945], ["F", "2i", 0.0426, 0.3306, 0.0159], ["F", "2i", 0.0257, 0.9141, 0.8802], ["F", "2i", 0.2444, 0.1357, 0.9656]], "relaxed_in": "r²SCAN+rVV10", "starting_structure": "a measured one from the Crystallography Open Database"}, "values": {"sites": {"C1": {"Vzz_1e21_V_per_m2": -3.86, "asymmetry": 0.04}, "C2": {"Vzz_1e21_V_per_m2": 3.04, "asymmetry": 0.23}, "C3": {"Vzz_1e21_V_per_m2": 3.1, "asymmetry": 0.37}, "C4": {"Vzz_1e21_V_per_m2": 2.49, "asymmetry": 0.33}, "C5": {"Vzz_1e21_V_per_m2": 1.93, "asymmetry": 0.68}, "C6": {"Vzz_1e21_V_per_m2": 3.01, "asymmetry": 0.11}, "C7": {"Vzz_1e21_V_per_m2": 3.19, "asymmetry": 0.83}, "C8": {"Vzz_1e21_V_per_m2": 2.34, "asymmetry": 0.35}, "C9": {"Vzz_1e21_V_per_m2": -3.13, "asymmetry": 0.24}, "C10": {"Vzz_1e21_V_per_m2": 4.68, "asymmetry": 0.06}, "C11": {"Vzz_1e21_V_per_m2": 1.19, "asymmetry": 0.47}, "C12": {"Vzz_1e21_V_per_m2": -4.13, "asymmetry": 0.75}, "H1": {"Vzz_1e21_V_per_m2": 2.79, "asymmetry": 0.08, "isotope": "2H", "quadrupole_coupling_size_MHz": 0.193, "highest_NQR_line_MHz": 0.148}, "H2": {"Vzz_1e21_V_per_m2": 2.93, "asymmetry": 0.08, "isotope": "2H", "quadrupole_coupling_size_MHz": 0.202, "highest_NQR_line_MHz": 0.156}, "H3": {"Vzz_1e21_V_per_m2": 2.92, "asymmetry": 0.06, "isotope": "2H", "quadrupole_coupling_size_MHz": 0.202, "highest_NQR_line_MHz": 0.154}, "H4": {"Vzz_1e21_V_per_m2": 2.75, "asymmetry": 0.08, "isotope": "2H", "quadrupole_coupling_size_MHz": 0.19, "highest_NQR_line_MHz": 0.146}, "H5": {"Vzz_1e21_V_per_m2": 2.81, "asymmetry": 0.09, "isotope": "2H", "quadrupole_coupling_size_MHz": 0.195, "highest_NQR_line_MHz": 0.15}, "H6": {"Vzz_1e21_V_per_m2": 2.84, "asymmetry": 0.03, "isotope": "2H", "quadrupole_coupling_size_MHz": 0.196, "highest_NQR_line_MHz": 0.149}, "H7": {"Vzz_1e21_V_per_m2": 2.83, "asymmetry": 0.03, "isotope": "2H", "quadrupole_coupling_size_MHz": 0.196, "highest_NQR_line_MHz": 0.148}, "H8": {"Vzz_1e21_V_per_m2": 2.8, "asymmetry": 0.09, "isotope": "2H", "quadrupole_coupling_size_MHz": 0.193, "highest_NQR_line_MHz": 0.15}, "H9": {"Vzz_1e21_V_per_m2": 2.68, "asymmetry": 0.09, "isotope": "2H", "quadrupole_coupling_size_MHz": 0.185, "highest_NQR_line_MHz": 0.143}, "H10": {"Vzz_1e21_V_per_m2": 2.8, "asymmetry": 0.04, "isotope": "2H", "quadrupole_coupling_size_MHz": 0.193, "highest_NQR_line_MHz": 0.147}, "O1": {"Vzz_1e21_V_per_m2": 16.3, "asymmetry": 0.49, "isotope": "17O", "quadrupole_coupling_size_MHz": 10.1, "highest_NQR_line_MHz": 2.9}, "O2": {"Vzz_1e21_V_per_m2": 17.5, "asymmetry": 0.69, "isotope": "17O", "quadrupole_coupling_size_MHz": 10.8, "highest_NQR_line_MHz": 3.02}, "O3": {"Vzz_1e21_V_per_m2": -14.5, "asymmetry": 0.03, "isotope": "17O", "quadrupole_coupling_size_MHz": 8.95, "highest_NQR_line_MHz": 2.68}, "Cl": {"Vzz_1e21_V_per_m2": 36.3, "asymmetry": 0.16, "Vzz_axis": "towards a neighbouring C", "isotope": "35Cl", "quadrupole_coupling_size_MHz": 71.8, "highest_NQR_line_MHz": 36.1}, "F1": {"Vzz_1e21_V_per_m2": 27.6, "asymmetry": 0.02}, "F2": {"Vzz_1e21_V_per_m2": 27.3, "asymmetry": 0.03}, "F3": {"Vzz_1e21_V_per_m2": 27.4, "asymmetry": 0.02}}}, "ground_state": {"method": "r²SCAN+rVV10", "program": "dft", "energy_above_hull_meV_per_atom": 296, "magnetic_order": "none"}, "notes_on_the_results": {"notes": ["By Löwdin's projections, Cl's p orbital along the axis of Vzz holds 1.25 electrons, and the two across it 1.92 each on average. These counts move charge from anions to cations, so they compare only between sites with like neighbours, and to about 0.03 electron. In our tests such counts followed large changes of a gradient, but not always those of about 10%.", "Where the asymmetry is near 1, Vzz's sign and axis say little.", "The remaining notes are on the crystal's structure and ground state.", "Its volume ends 10% smaller than in the measured structure from which it began. The calculation leaves out thermal and zero-point expansion."]}, "run_times": {"this_property": ["r²SCAN+rVV10 single point with electric field gradients (58 atoms, 80 k-points): 31 s on 16 vCPUs (AMD EPYC).", "r²SCAN+rVV10 single point (58 atoms, 80 k-points): 46 s on 16 vCPUs (AMD EPYC).", "Together these used 21 vCPU-minutes."]}}